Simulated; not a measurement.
{"formula": "Ba3Se4I2", "space_group": "C2/c", "property": "spin–orbit splittings at the band edges", "method": {"name": "r²SCAN with spin–orbit coupling", "program": "dft", "known_error": "In our tests on 11 semiconductors with no atom heavier than tellurium, r²SCAN's split-off energies were typically 5% under the measured ones (in Carrier and Wei, arXiv:cond-mat/0403409), while its gaps are usually too narrow, and its spin splittings have had only one test against measurement (Sakano et al., arXiv:1205.3005)."}, "notes": ["The bands, and so the gap, were made self-consistent with spin–orbit coupling, with no atom moved.", "The crystal has an inversion, which with time reversal keeps every level twofold, so no band's spins are split.", "Coordinates of k are in the reciprocal axes of the conventional cell.", "The remaining notes are on the crystal's structure and ground state.", "The gap in r²SCAN+rVV10 is typically 20 to 30% too narrow, by our tests."], "structure": {"cell": {"a": 15.176, "b": 10.429, "c": 8.385, "beta": 103.35}, "sites": [["Ba", "4e", 0, 0.1645, 0.25], ["Ba", "8f", 0.1727, 0.4041, 0.7436], ["Se", "8f", 0.0374, 0.3986, 0.9995], ["Se", "8f", 0.1968, 0.295, 0.3857], ["I", "8f", 0.1325, 0.0983, 0.928]], "relaxed_in": "r²SCAN+rVV10", "starting_structure": "a calculated one from the Open Quantum Materials Database"}, "values": {"r²SCAN_gap_without_the_coupling_eV": 1.93, "r²SCAN_gap_with_the_coupling_eV": 1.9, "valence_top_at": "Γ", "conduction_bottom_at": "zone-boundary point k = (0.5, 0.5, −0.5)", "valence_spin_splitting_meV": 0, "valence_spin_splitting_coefficient_α_eV_Å": 0, "conduction_spin_splitting_meV": 0, "conduction_spin_splitting_coefficient_α_eV_Å": 0}, "ground_state": {"method": "r²SCAN+rVV10", "program": "dft", "energy_above_hull_meV_per_atom": 0, "magnetic_order": "none"}, "notes_on_the_results": {"notes": ["Without the coupling, neither edge is a threefold level that lies clear of the other bands, so no split-off energy is given."]}, "run_times": {"this_property": ["r²SCAN single point (18 atoms, 18 k-points): 11 s on 4 vCPUs (AMD EPYC).", "r²SCAN single point (18 atoms, 64 k-points): 17 s on 16 vCPUs (AMD EPYC).", "r²SCAN single point with band energies, 2 runs (18 atoms, 18 k-points): 14 s (bands at 20 k-points) and 21 s (bands at 44 k-points) on 16 vCPUs (AMD EPYC).", "r²SCAN+SOC single point with band energies (18 atoms, 18 k-points, with a search for the band edges over many further k-points): 57 s on 16 vCPUs (AMD EPYC).", "Together these used 30 vCPU-minutes."]}}